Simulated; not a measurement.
{"step": "HCO* → CH* + O*", "face": "TiN(100)", "about": "Part of a network of reactions for the thermal atomic layer deposition of TiN on itself. The slab was cut from the crystal at rev-vdW-DF2's lattice (a = 4.230 Å), and is 6.4 Å thick, with its lowest 50% of atoms held and N and Ti outermost. In rev-vdW-DF2 it had the lowest surface energy of 6 endings with the film's own formula, of 6 low-index faces that aren't polar, each in its smallest cell. In rev-vdW-DF2's tests of this slab with Cl, CO and an adatom, a finer k-mesh than the energies' moved an energy of adsorption by up to 0.03 eV (1.4%), a wider cell (where the site was the same) by 0.010 eV (0.5%), and more held layers by 0.12 eV (6.2%), where the percentages are of those energies' mean size. Its low work function can bring the program's warning of density in the vacuum, but 7.5 Å more vacuum moved the energies of NH₃, NH₂ and Br by under 0.001 eV (0.1% of their binding). Vibrations are taken on a rigid slab, so by the reduced mass the stretch of a bond to one of its N, other than H's, can be a quarter or more too low.", "method": "Plane-wave PAW DFT in our DFT code. rev-vdW-DF2 made the structures and vibrations, from starts that learned potentials proposed, and r²SCAN+rVV10, optB88-vdW and RPBE are single points on those structures. optB88-vdW is close kin to rev-vdW-DF2, so their agreement shows little, and RPBE has no dispersion, so it binds large fragments too weakly. A star marks what is adsorbed. Each fragment is alone in its cell on a clean face, where a film that grows is crowded and rough. Energies are electronic, with no zero-point energy unless they say so. The slab is Ti48N48, with its lowest 48 atoms held, in a cell of 1.07 nm² by 22.5 Å, with a dipole correction. Its k-mesh is 2×2 shifted for structures and 3×3 for energies, which are extrapolated from a Gaussian smearing of 0.2 eV. Each energy had a search for lower electronic states. rev-vdW-DF2's also tested for a magnet, and the other methods have spin only where it found one. Wavenumbers are with the slab held still, so by the reduced mass the stretch of a bond to one of its atoms is too low, by up to about half where that atom is much the lighter. Reactants and products are each at their lowest found, and apart, from runs that aren't among those timed here. Atoms count as bonded within 1.22 times the sum of their covalent radii plus 0.1 Å, and hollows of different stacking aren't told apart.", "search": "The learned potential PET-MAD began 18 scans and 40 guesses with the bonds half made, and refined the lowest, which it also tried at 24 other places. Another learned potential climbed from 32 copies of the lowest tops. DFT tried 1 of the lowest paths, and a lower one may exist. Moves between sites and conformers are taken to be faster than the step. One calculator jumped between all these structures, which is the likely cause of any warning on its trajectory's energy.", "known_errors": ["Against 15 barriers of small molecules on Ru, Rh, Ir and NiAl, derived from measurements (three are those of functionals that match molecular beams, one of them RPBE), the mean absolute error was 0.41 eV (46% of the mean size) in rev-vdW-DF2, 0.50 (55%) in r²SCAN+rVV10, 0.35 (39%) in optB88-vdW and 0.16 (18%) in RPBE. On average rev-vdW-DF2 put the 7 from the gas 0.56 eV (77%) too low, the 5 splittings on the surface 0.29 eV (31%) too low and the 3 recombinations 0.28 eV (22%) too high. In rev-vdW-DF2, 29 differences between them of over 0.2 eV (0.87 on average) were 58% off, and 86% had the right sign. So rev-vdW-DF2 missed our pass mark (0.2 eV and 25%, with differences under 50% off and 85% right in sign). RPBE met it. Trends between faces are barely tested. No measured case had a halogen, a precursor or a large ligand, or was on Mo or a silicide.", "A random 162 steps were searched again on PET-MAD alone, about three times as hard and from another seed. In rev-vdW-DF2 its top was over 0.1 eV lower (about 14% of a typical barrier) in 24, and that much higher in 11. Only 10 of the lower ones were converged saddles that lead to the products, and those were at most 0.5 eV lower.", "As a test of the program alone, VASP made r²SCAN+rVV10 single points on the same structures for 1099 steps of smaller fragments without spin. Its barriers differed from our DFT code's by a mean 0.004 eV (0.6% of their mean size), and by at most 0.03."], "outcome": "The top is a saddle that was converged on DFT's forces, with a negative curvature along its mode. DFT relaxations from its two sides gave the structures before and after it. Those could stop at 0.05 eV/Å, so either may be a shelf and no true minimum.", "top_above_the_reactants_eV": {"rev-vdW-DF2": 0.83, "r²SCAN+rVV10": 0.72, "optB88-vdW": 0.73, "RPBE": 0.73, "range": "0.11 eV, 15% of their mean size (0.11 eV without RPBE)"}, "reaction_energy_eV": {"rev-vdW-DF2": 0.01, "r²SCAN+rVV10": -0.27, "optB88-vdW": -0.14, "RPBE": -0.22, "range": "0.28 eV, 175% of their mean size (0.28 eV without RPBE)", "signs": "too near zero to tell"}, "rates": {"about": "By transition-state theory, at kT/h over the highest in free energy of the top and the two sides, with no tunnelling, diffusion or count of equivalent paths. Where two fragments meet, a constant is per site, and is to be multiplied by both coverages. The adsorbate's atoms vibrate harmonically on a rigid slab, with imaginary modes and those under 50 cm⁻¹ raised to that, which understates the entropy of what is loosely bound.", "°C": [200, 300, 400], "forward": {"rev-vdW-DF2_zero_point_change_to_the_top_eV": -0.05, "rev-vdW-DF2_prefactor_over_the_top_at_300_°C_per_s": "3.5e+12", "log10_rate_constant_per_s": {"rev-vdW-DF2": [4.2, 5.7, 6.7], "r²SCAN+rVV10": [5.4, 6.6, 7.6], "optB88-vdW": [5.3, 6.6, 7.5], "RPBE": [5.3, 6.6, 7.5], "range": [1.2, 0.9, 0.9], "range_without_RPBE": [1.2, 0.9, 0.9]}}, "backward": {"rev-vdW-DF2_zero_point_change_to_the_top_eV": 0.02, "rev-vdW-DF2_prefactor_over_the_top_at_300_°C_per_s": "2.7e+12", "log10_rate_constant_per_s": {"rev-vdW-DF2": [3.5, 5.1, 6.1], "r²SCAN+rVV10": [1.6, 3.5, 4.8], "optB88-vdW": [2.9, 4.6, 5.8], "RPBE": [2.2, 4.0, 5.2], "range": [1.9, 1.6, 1.3], "range_without_RPBE": [1.9, 1.6, 1.3]}}}, "in_rev-vdW-DF2": {"apart": {"HCO*": "C to 1 N and 1 Ti; O to 1 Ti", "CH*": "C to 1 N and 2 Ti", "O*": "O to 1 Ti"}, "along_the_path": {"before": {"eV_against_the_top_on_the_structures_mesh": -0.85, "parting_C1–O3_Å": 1.35, "bonded": "C to 1 N and 2 Ti; O to 1 Ti"}, "top": {"eV_against_the_top_on_the_structures_mesh": 0.0, "parting_C1–O3_Å": 1.99, "bonded": "C to 1 N and 2 Ti; O to 1 Ti"}, "after": {"eV_against_the_top_on_the_structures_mesh": -0.68, "parting_C1–O3_Å": 3.03, "bonded": "C to 1 N and 2 Ti; O to 1 Ti"}}, "at_the_top": {"bonds_to_the_slab_Å": {"C1–N(s)": [1.38], "C1–Ti(s)": [2.11, 2.44], "O3–Ti(s)": [1.72]}, "own_bonds_Å": {"C1–H2": 1.1}, "bader_charge_e": -0.66, "bader_charges_e": {"C1": 0.16, "H2": 0.06, "O3": -0.87}, "work_function_eV": {"clean": 3.17, "with_it": 3.78}, "d_band_centre_of_the_bonded_atoms_when_clean_eV": 0.79, "largest_move_of_a_slab_atom_Å": 0.48, "wavenumbers_cm-1": "316i 194 294 451 700 814 875 1053 2959", "structure_Å": "C1 0.00 0.00 1.29; H2 0.50 -0.38 2.19; O3 -1.65 -0.87 2.00; Ti(s) -0.28 1.60 -0.06; Ti(s) -2.00 -1.00 0.32; N(s) 0.20 -0.63 0.08"}}, "run_times": ["a search for a fragment's poses with the learned potential PET-MAD (99 atoms): 122 s on 16 vCPUs (Intel Xeon).", "a search for a step's saddles with the learned potential PET-MAD (99 atoms): 353 s on 16 vCPUs (AMD EPYC).", "rev-vdW-DF2 search for a saddle and its ends in our DFT code, with the learned potential PET-MAD choosing the steps (99 atoms): 698 s on 16 vCPUs (Intel Xeon).", "rev-vdW-DF2 relaxation of a slab in our DFT code (96 atoms): 72 s on 16 vCPUs (Intel Xeon).", "rev-vdW-DF2 single point on a slab in our DFT code, with a search for lower electronic states, 3 runs (96 to 99 atoms): 50 to 317 s each on 16 vCPUs (AMD EPYC, Intel Xeon).", "r²SCAN+rVV10 single point on a slab in our DFT code, with a search for lower electronic states, 2 runs (96 to 99 atoms): 131 to 147 s each on 16 vCPUs (AMD EPYC).", "optB88-vdW single point on a slab in our DFT code, with a search for lower electronic states, 2 runs (96 to 99 atoms): 64 to 105 s each on 16 vCPUs (AMD EPYC, Intel Xeon).", "RPBE single point on a slab in our DFT code, with a search for lower electronic states, 2 runs (96 to 99 atoms): 47 to 83 s each on 16 vCPUs (AMD EPYC, Intel Xeon).", "searches for saddles and their ends with a learned potential, and not DFT (99 atoms): 17 s on one shared H100.", "rev-vdW-DF2 force constants of an adsorbate by finite differences in our DFT code (99 atoms): 533 s on 16 vCPUs (AMD EPYC)."]}